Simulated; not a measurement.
{"formula": "Sc2ZrPd", "space_group": "P4/mmm", "property": "magnetic ground state among collinear orders", "method": {"name": "r²SCAN", "program": "dft", "known_error": "On metals with no moment on V to Ni or in an f shell in our tests, it told rightly whether a magnet has a net moment or is an antiferromagnet in 4 of 7, gave moments to 7 of 18 that have no magnetic order, and made weak magnets' moments several times too large. Its competing phases and elements may have used any of our builds. Put on one zero, their energies agreed within 0.13 meV per atom in nine of ten, but about one magnetic run in fifty ended in another state."}, "notes": ["The moments are spins alone, and a site's is that within a sphere whose radius is about 0.4 of its atom's shortest bond."], "caution": "Some of these results are doubtful; see the notes after them.", "structure": {"cell": {"a": 3.323, "c": 7.557}, "sites": [["Sc", "2g", 0, 0, 0.288], ["Zr", "1c", 0.5, 0.5, 0], ["Pd", "1d", 0.5, 0.5, 0.5]], "relaxed_in": "r²SCAN", "starting_structure": "a calculated one from the Alexandria database"}, "values": {"magnetic_order": "antiferromagnetic", "kind_of_order_is_decided_in_this_method": true, "net_moment_μB_per_formula_unit": 0.0, "site_moments_μB": {"Zr": [0.52, -0.52]}, "list_of_orders": [{"order": "the ground state's order (spins opposed in all of the Zr–Zr pairs at 3.31 Å)", "energy_meV_per_magnetic_atom": -12.2}, {"order": "no moments", "energy_meV_per_magnetic_atom": 0}]}, "ground_state": {"method": "r²SCAN", "program": "dft", "energy_above_hull_meV_per_atom": 65}, "notes_on_the_results": {"notes": ["By their coarse meshes of k-points, the list's energies can be several meV off.", "Spins are opposed in all of the Zr–Zr pairs at 3.32 Å and in none at 4.70 Å. The spins form alternating (111) layers, 2.2 Å apart. Only some starts reach its moments, and DFT often gives such a metal moments that the real one lacks, so this one's may not be real.", "This is the lowest state found from nine collinear starts. The list's distances and energies, per Zr, are from rougher runs with fewer k-points, on the structure relaxed from parallel spins. With the two compared states relaxed and with the full k-points, this state lies 12.5 meV per Zr below the state without moments."]}}